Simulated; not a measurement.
{"formula": "Cu2VO3(AsO4)", "space_group": "Cm", "property": "magnetic ordering temperature, exchange couplings and magnons", "method": {"name": "r²SCAN+U (U = 3 eV on Cu and 1 eV on V) fit to collinear orders' energies, with a classical Monte Carlo", "program": "The DFT code and UppASD 6.0.2", "known_error": "Our tests had too few crystals with such spins to give its error."}, "notes": ["These values belong to the calculated collinear order, which may well not be the real one, and another order would have others.", "The couplings are from the energies of collinear orders, with the relaxed crystal held. 22 runs were made, in cells of up to 22 atoms. The k-meshes have 36 to 80 points.", "Without a U, this fit gave KCuF₃ five times its measured temperature, so with spins on Cu its temperatures may be far too high.", "The model leaves out anisotropy, which can hold a collinear order against a small gain.", "The Curie–Weiss temperature is much rougher than an ordering temperature, and can have the wrong sign where couplings compete.", "A coupling's neighbours are the number of such pairs that an atom of its first site has, on average.", "With the same couplings, quantum spins S would have mean-field and Curie–Weiss temperatures (S + 1)/S times as large as these classical ones.", "With a U the couplings and magnons may still be too strong. Classical spins order too low, which can hide that in the temperature.", "The remaining notes are on the crystal's structure and ground state.", "In our tests on ten oxides and oxychlorides of divalent Cu, the gap in r²SCAN with a U missed measured ones by 0.4 eV on average, and was from 1.0 too narrow to 0.4 too wide.", "r²SCAN+U can choose the wrong magnetic order, or give one to a crystal that really has none."], "caution": "Some of these results are doubtful; see the notes after them.", "values": {"neel_temperature_K": null, "mean_field_temperature_K": null, "curie_weiss_temperature_K": -23, "model_keeps_the_order": false, "magnon_bandwidth_meV": null, "mean_spins_with_what_they_induce_μB": {"Cu": 1.0}, "chief_couplings": [{"pair": "Cu–Cu", "distance_Å": 3.04, "neighbours": 1, "spins": "opposed", "J_meV": -4.85}, {"pair": "Cu–Cu", "distance_Å": 3.72, "neighbours": 2, "spins": "opposed", "J_meV": -1.06}, {"pair": "Cu–Cu", "distance_Å": 4.98, "neighbours": 2, "spins": "opposed", "J_meV": -0.03}, {"pair": "Cu–Cu", "distance_Å": 5.12, "neighbours": 2, "spins": "parallel", "J_meV": 0.25}, {"pair": "Cu–Cu", "distance_Å": 5.18, "neighbours": 1, "spins": "opposed", "J_meV": 0.78}, {"pair": "Cu–Cu", "distance_Å": 5.44, "neighbours": 2, "spins": "parallel", "J_meV": -0.1}, {"pair": "Cu–Cu", "distance_Å": 5.44, "neighbours": 2, "spins": "parallel", "J_meV": 0.02}, {"pair": "Cu–Cu", "distance_Å": 5.84, "neighbours": 2, "spins": "parallel", "J_meV": 0.05}, {"pair": "Cu–Cu", "distance_Å": 6.48, "neighbours": 2, "spins": "opposed", "J_meV": -0.28}, {"pair": "Cu–Cu", "distance_Å": 6.48, "neighbours": 2, "spins": "opposed", "J_meV": 0.25}, {"pair": "Cu–Cu", "distance_Å": 7.12, "neighbours": 2, "spins": "opposed", "J_meV": -0.01}, {"pair": "Cu–Cu", "distance_Å": 7.19, "neighbours": 2, "spins": "parallel", "J_meV": 0.01}]}, "structure": {"cell": {"a": 7.121, "b": 8.221, "c": 4.983, "beta": 110.54}, "sites": [["Cu", "4b", 0, 0.1851, 0], ["V", "2a", 0.3318, 0, 0.5382], ["As", "2a", 0.7569, 0, 0.356], ["O", "2a", 0.111, 0, 0.235], ["O", "2a", 0.5281, 0, 0.3986], ["O", "2a", 0.9323, 0, 0.6864], ["O", "4b", 0.2532, 0.3294, 0.1638], ["O", "4b", 0.3452, 0.1638, 0.7361]], "relaxed_in": "r²SCAN+U (U = 3 eV on Cu and 1 eV on V)", "starting_structure": "a calculated one from the Open Quantum Materials Database"}, "ground_state": {"method": "r²SCAN+U", "program": "dft", "energy_above_hull_meV_per_atom": 9, "magnetic_order": "antiferromagnetic"}, "notes_on_the_results": {"notes": ["They are fitted to E = −Σ J e·e over pairs of unit vectors, so a positive J favours parallel spins. There are 13 couplings, out to 7.2 Å, which take in those of longer bonds. Of the couplings, 1 is too small to tell from none, and taken as none. The fit misses the energies by 0.00 meV per spin, where those energies span 6.8 meV per spin.", "All of one atom's couplings add up to: Cu +6.78 meV. In such a sum each counts as positive where it favours this order. In the model, parallel spins lie 6.3 meV per spin above this order, with the structure held.", "Cooled in UppASD, the model ends in a spiral or canted state, 0.06 meV per spin below this order. That gain is 1.6% of the cooled state's energy. In that state the Cu–Cu pairs at 3.72 Å that are opposed in this order have a mean cosine of −0.81, and the Cu–Cu pairs at 5.18 Å that are opposed in this order have a mean cosine of −0.16.", "In a classical Monte Carlo (UppASD) the cooled state orders at 7.8 K, against 27 K in mean field. Since that state isn't the collinear order that was calculated, neither of its temperatures is given as a value.", "The remaining notes are on the crystal's structure and ground state.", "The crystal's relaxation moved far from the starting structure."]}, "run_times": {"this_property": ["r²SCAN+U single point, 14 runs (22 atoms, spin-polarised): from 14 s to 29 s (both of those: 36 k-points) on 16 vCPUs (AMD EPYC), summing to 5.2 min.", "r²SCAN+U single point, 8 runs (spin-polarised): from 24 s (11 atoms, 80 k-points) to 56 s (22 atoms, 40 k-points) on 4 vCPUs (AMD EPYC), summing to 6.0 min.", "UppASD, classical Heisenberg Monte Carlo temperature scan with the model's ground state (4 spins and 44 couplings per cell, supercells of some thousands of spins): 30 s on 16 vCPUs (AMD EPYC).", "Together these used 1.9 vCPU-hours."]}}